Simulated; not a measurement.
{"formula": "La2Mg12Ga7", "space_group": "P-3", "property": "orbital make-up of the electronic states", "method": {"name": "r²SCAN, with Löwdin's projections of the states", "program": "our DFT code", "known_error": "In our tests on 61 crystals, our DFT code and VASP agreed within 0.05 eV on a centre and 1 point on a share nine times in ten, but another choice of orbitals often changes a share by 10 to 60% of itself, and typically moves a centre by 0.1 eV, or by 0.3 for an early metal's d and 0.7 for a metal's p."}, "notes": ["Our DFT code projects the states on free atoms' orbitals, made orthogonal by Löwdin's method, and our own script averages over energy, so counts and shares are approximate.", "A shell's centre is the mean energy of the middle 80% of its filled states, over all its element's atoms, and its marks are the means around their 10% and 90% points. Its count includes its share of the bonds, so a formally empty shell has one too.", "Energies are from the Fermi level, and states are counted down to −12 eV, or −17 for La 5d, Ga 4s and Ga 4p. A shell may have gaps between its marks, so its centre is a mean and needn't be a level. Weight in a distant band can pull a mark far out, and the centre too.", "Densities of states are of both spins, and are converged to about 5%, except beside narrow peaks and in dips. Those at the Fermi level are averaged over about 0.1 eV, so beside a steep edge they take in its tail.", "The rest of the states lies in shells that aren't named, such as most elements' outer s, or in no orbital, as between the atoms. Most metals' empty p shells aren't projected on, so their neighbours' counts and shares take in part of that weight.", "The d shell of La is wide enough to take in part of the neighbours' states, so its weight in the filled states and at the Fermi level can be too high.", "The f shell of La is empty in the free atom, so its count is mixed in from other states, and its weight in the filled states and at the Fermi level depends much on the projection."], "structure": {"cell": {"a": 11.086, "c": 4.326}, "sites": [["La", "2d", "1/3", "2/3", 0.2409], ["Mg", "6g", 0.0444, 0.4295, 0.749], ["Mg", "6g", 0.1104, 0.264, 0.2501], ["Ga", "1a", 0, 0, 0], ["Ga", "6g", 0.131, 0.7093, 0.7468]], "relaxed_in": "r²SCAN", "starting_structure": "a calculated one from the Alexandria database"}, "values": {"filled_shells": {"La 5d": {"electrons_per_atom": 2.3, "centre_eV": -1.95, "lower_mark_eV": -5.8, "upper_mark_eV": -0.3}, "La 4f": {"electrons_per_atom": 0.2, "centre_eV": -1.06, "lower_mark_eV": -3.5, "upper_mark_eV": -0.1}, "Ga 4s": {"electrons_per_atom": 1.6, "centre_eV": -6.3, "lower_mark_eV": -7.7, "upper_mark_eV": -2.6}, "Ga 4p": {"electrons_per_atom": 3.4, "centre_eV": -1.98, "lower_mark_eV": -4.1, "upper_mark_eV": -0.4}}, "states_at_the_fermi_level_per_eV_per_atom": 0.38, "mean_states_per_eV_per_atom_in_ranges_from_the_fermi_level": {"−1.5 to 0 eV": 0.47, "−0.3 to 0 eV": 0.41, "0 to 0.3 eV": 0.39, "0 to 1.5 eV": 0.4}, "shares_at_the_fermi_level_percent": {"Ga 4p": 63, "La 5d": 15, "La 4f": 3, "Ga 4s": 3, "the rest": 17}, "states_at_the_fermi_level_per_eV_per_atom_of_its_element": {"La 5d": 0.59, "La 4f": 0.12, "Ga 4s": 0.034, "Ga 4p": 0.72}}, "ground_state": {"method": "r²SCAN", "program": "our DFT code", "energy_above_hull_meV_per_atom": 27, "magnetic_order": "none"}, "notes_on_the_results": {"notes": ["Within 1.5 eV of the Fermi level the density of states, per eV and atom and averaged over about 0.1 eV, is highest (0.53) at +1.35 eV. Within 1.5 eV of the Fermi level it is lowest (0.23) at +0.55 eV."]}, "run_times": {"this_property": ["Our DFT code, r²SCAN single point with density of states (21 atoms, 128 k-points, 735-point k-mesh for the density of states): 73 s on 16 vCPUs (Intel Xeon)."]}}